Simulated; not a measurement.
{"formula": "BaAl2Se2S2", "space_group": "Cccm", "property": "lattice thermal conductivity", "of": {"temperature_K": 600}, "method": {"name": "the phonons' Boltzmann equation with three-phonon, four-phonon and isotope scattering, and wave-like tunnelling between branches, on forces from r²SCAN+rVV10", "program": "The DFT code, phono3py 4.13 and FourPhonon 1.3, with our own scripts for the force constants", "known_error": "In our test of r²SCAN near 300 K on 44 crystals that are bonded in three dimensions, it lay typically 13% above single crystals' measured values and 50% above polycrystals', and one in ten was off by a factor of 2."}, "notes": ["Se and S are ordered here on sites with like surroundings, over which a real sample may mix them at random. The conductivity is the ordered model's. Scattering by disorder is left out, so the disordered alloy's may be several times lower, above all where it mixes unlike masses.", "The conductivity is a mean over directions, for the perfect lattice as it is at 0 K, whether or not that survives to this temperature.", "The force constants were fitted to the forces in 100 randomly displaced supercells, with Born charges found by perturbation theory with r²SCAN.", "The strongest bonds set the cubic forces' share, which says little of a loosely held atom.", "The carriers' medians are weighted by the heat that each mode carries, and that of the free path needn't be the product of the other two. These medians follow whichever modes still carry the heat, so more scattering can raise them.", "The carriers' speed along a direction is only its part that way, and the figures that name no direction are of the mean.", "Branches are counted from the lowest at each wavevector.", "The phonons' mesh has 550 wavevectors, and a listed mode's share of the heat is that of all its equivalent wavevectors together. The modes nearest Γ also stand for the longer waves that the mesh misses, so their shares, and those of the lowest frequencies, depend on the mesh.", "Tunnelling between branches is in the conductivity, and is left out of the shares of the heat and of the medians.", "Wavevectors q are in the reciprocal axes of the conventional cell.", "The remaining notes are on the crystal's structure and ground state.", "The gap in r²SCAN+rVV10 is typically 20 to 30% too narrow, by our tests."], "structure": {"cell": {"a": 6.068, "b": 11.181, "c": 11.15}, "sites": [["Ba", "4a", 0, 0, 0.25], ["Al", "8l", 0.0075, 0.2589, 0], ["Se", "8k", 0.25, 0.25, 0.3374], ["S", "8l", 0.235, 0.0963, 0]], "relaxed_in": "r²SCAN+rVV10", "starting_structure": "a calculated one, made by putting other elements into a structure from the Materials Project or the Crystallography Open Database and relaxing it with the learned potential PET-OMat"}, "values": {"conductivity_W_per_m_K": 1.4, "conductivity_by_axis_W_per_m_K": {"a": 2.0, "b": 1.2, "c": 0.94}, "isotopically_pure_conductivity_W_per_m_K": 1.4, "conductivity_in_100_nm_grains_W_per_m_K": 1.1, "conductivity_by_axis_within_one_100_nm_grain_W_per_m_K": {"a": 1.7, "b": 1.0, "c": 0.7}, "frequency_below_which_heat_is_carried_in_100_nm_grains_cm-1": {"50%": 51, "90%": 169}, "percent_of_heat_by_the_lowest_three_branches_in_100_nm_grains": 48, "lattice_thermal_diffusivity_mm2_per_s": 0.94, "isochoric_heat_capacity_MJ_per_m3_K": 1.49, "heat_carriers": {"median_free_path_nm": 9.9, "median_speed_km_per_s": 2.0, "median_lifetime_ps": 5.4, "percent_of_heat_capacity_that_carries_half_the_heat": 1.4}, "heat_carriers_along_the_best_direction": {"median_speed_km_per_s": 1.6, "median_lifetime_ps": 3.9, "percent_of_heat_capacity_that_carries_half_the_heat": 1.7}, "heat_carriers_along_the_worst_direction": {"median_speed_km_per_s": 1.6, "median_lifetime_ps": 8.3, "percent_of_heat_capacity_that_carries_half_the_heat": 0.28}, "frequency_below_which_heat_is_carried_cm-1": {"50%": 42, "90%": 161}, "percent_of_heat_by_frequency_cm-1": {"0 to 50": 58, "50 to 100": 24, "100 to 150": 6, "150 to 200": 6, "200 to 250": 0, "250 to 300": 0, "300 to 350": 0, "350 to 400": 2, "over 400": 4}, "percent_of_heat_by_branch": {"1": 19, "2": 22, "3": 16, "4": 6, "5": 5, "6": 4, "7 to 42": 28}, "modes_that_carry_the_most_heat": [{"branch": 3, "at": "q = (1/11, 0, 0)", "equivalent_wavevectors": 2, "frequency_cm-1": 25, "speed_km_per_s": 4.7, "lifetime_ps": 36, "percent_of_heat": 3.9}, {"branch": 3, "at": "q = (0, 0, 1/5)", "equivalent_wavevectors": 2, "frequency_cm-1": 23, "speed_km_per_s": 3.7, "lifetime_ps": 30, "percent_of_heat": 2.6}, {"branch": 2, "at": "q = (1/11, 0, 1/5)", "equivalent_wavevectors": 4, "frequency_cm-1": 20, "speed_km_per_s": 2.4, "lifetime_ps": 38, "percent_of_heat": 2.3}, {"branch": 1, "at": "q = (1/11, 0, 0)", "equivalent_wavevectors": 2, "frequency_cm-1": 12, "speed_km_per_s": 2.4, "lifetime_ps": 79, "percent_of_heat": 2.1}, {"branch": 2, "at": "q = (0, 0, 1/5)", "equivalent_wavevectors": 2, "frequency_cm-1": 14, "speed_km_per_s": 2.3, "lifetime_ps": 63, "percent_of_heat": 2.1}, {"branch": 2, "at": "q = (1/11, 1/5, 0)", "equivalent_wavevectors": 4, "frequency_cm-1": 21, "speed_km_per_s": 2.5, "lifetime_ps": 32, "percent_of_heat": 1.9}, {"branch": 3, "at": "q = (1/11, 0, 1/5)", "equivalent_wavevectors": 4, "frequency_cm-1": 32, "speed_km_per_s": 3.7, "lifetime_ps": 14, "percent_of_heat": 1.9}, {"branch": 2, "at": "q = (1/11, 1/5, 1/5)", "equivalent_wavevectors": 8, "frequency_cm-1": 25, "speed_km_per_s": 2.4, "lifetime_ps": 17, "percent_of_heat": 1.7}], "heat_capacity_weighted_anharmonic_linewidth_percent_of_frequency": 3.9, "cubic_forces_at_classical_thermal_displacements_percent_of_harmonic": 25, "four_phonon_percent_of_heat_carrying_phonons_scattering": 13, "tunnelling_percent_of_conductivity": 11}, "ground_state": {"method": "r²SCAN+rVV10", "program": "dft", "energy_above_hull_meV_per_atom": 7, "magnetic_order": "none"}, "notes_on_the_results": {"notes": ["The conductivity would be 14% higher without four-phonon scattering, and unchanged in the relaxation-time approximation.", "Our own correction for the longest sound waves, which phono3py's mesh samples poorly, gives 11% of the conductivity.", "The grains' walls are taken to scatter every phonon. The conductivity in grains includes 0.15 W/(m K) of tunnelling, which was calculated again with the walls' scattering added to the modes' widths. The values by axis within one grain include tunnelling.", "Tunnelling isn't calculated again for the mean values without four-phonon scattering and with one isotope of each element, but is held at 0.15 W/(m K).", "By the fitted force constants, the lowest optical mode at Γ is 34 cm⁻¹, with 76% of its kinetic energy on Ba and 20% on Se; and the lowest mode of the waves that double the cell, at q = (0, 0, 1/2), is 31 cm⁻¹, moving the atoms mostly along a, with 62% of its kinetic energy on Ba and 22% on Se. Under 40 cm⁻¹ the fit can be off by tens of cm⁻¹, and can hide a weak instability. A mode can be low because its atoms are heavy, so these shares needn't show which atom is held most loosely.", "A separate calculation of its harmonic spectrum, by frozen waves, found no imaginary mode at its own wavevectors."]}, "run_times": {"this_property": ["Drawing of randomly displaced supercells: 2 s on 4 vCPUs (AMD EPYC).", "r²SCAN+rVV10 single point, 104 runs: from 7 s (42 atoms, 6 k-points) to 26 s (70 atoms, 2×2×2 k-mesh) on 16 vCPUs, summing to 27 min.", "r²SCAN DFPT permittivity and Born charges with their ground state (14 atoms, 24 k-points, further k-points of its own for the field's response): 73 s on 4 vCPUs (Intel Xeon Platinum 8375C).", "phono3py and FourPhonon, phonon Boltzmann transport with three-phonon scattering and randomly sampled four-phonon processes, after a fit of force constants to given forces (14 atoms, 550 three-phonon q-points): 4.4 min on 16 vCPUs (AMD EPYC).", "Together these used 8.4 vCPU-hours."]}}